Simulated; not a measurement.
{"material": "amorphous SiO₂/largely crystalline HfO₂ with an oxide layer of 50% C and 50% Gd", "family": "dipole layers between amorphous silica and largely crystalline hafnia", "design": {"dopant": "Gd", "codopant": "C", "share": 50}, "added_cations_1e14_per_cm2": {"C": 3.63, "Gd": 3.63}, "method": "Learned potentials made this structure. NEP89 quenched the two films, and PET-MAD relaxed them, and then, with every mass set to 25 u, melted the middle of the stack at 5000 K, held it at 3200 K for 4.5 ps, cooled it to 1400 K in 9 ps and then to 100 K, and relaxed it. r²SCAN in VASP at 420 eV (PAW, Γ point, dipole correction) then relaxed it for up to 12 steps, towards 0.12 eV/Å. Atoms tagged 0 stayed where the potentials put them, and those tagged 2 moved as one body. A threshold shift is the vacuum step of a blank, which is the same stack with a layer of HfO₂, less this stack's. The learned potential is poor for open 4f shells, so it melted Y in place of Gd, and only the DFT relaxation tells the two apart. There Gd is trivalent, with its 4f electrons held in the core, so their levels are left out of the gap. In trials with C alone, no chain of bonds joined the silica to the hafnia in 12 of 16 cells. The shift of such a cell is that of two separate faces with the oxide between them, and not of a bonded gate stack. About half of the carbon was free CO₂. Our DFT code has no PAW file of Eu, Gd or Yb with 4f in the core, so VASP calculated these cells. The undoped ones are our DFT code's.", "check_against_measurements": "This method missed its check: for six elements, differences between mean shifts were 0.32 V off, where 0.25 was allowed and predicting no change gives 0.44. That supports a large change's direction, and not its size. The other quantities are unchecked. No measured shift was compared for C. Measured with Gd alone, in other stacks: about −0.35 V from a cap of unknown dose, though +0.11 V without the gate's silicon overlayer (Caraveo-Frescas et al., Applied Physics Letters, 2012).", "limits": "There is no silicon channel, gate metal or fixed charge, and the layer was put at the interface by hand. The potentials have no explicit long-range electrostatics. PET-MAD's energies favour large dipoles more than r²SCAN's do, so it probably exaggerates differences between layers. The slab's free faces can set its gap. The melt's height is fixed by an assumed volume for each oxide, which the added thickness mostly repeats.", "note": "This is one small glass. Its step scatters from glass to glass by 0.6 to 1.2 V, depending on the layer, so only the mean of many is a prediction. A state's shares are of its weight inside VASP's PAW spheres, and another division would give other shares.", "zero_of_the_shifts": "The blank only adds HfO₂ to HfO₂, which should shift nothing, yet its vacuum step lies 0.26 ± 0.05 V from that of the stack with no layer, for an unknown cause. So the zero of these shifts is unsure by about that much, and those from the blank were mostly more negative than the measured ones.", "threshold_shift_of_all_cells_V": {"mean": -0.53, "standard_error": 0.09, "cells": 125, "mean_from_the_stack_with_no_layer": -0.276}, "r2SCAN": {"vacuum_step_hafnia_less_silica_eV": -0.786, "slab_gap_eV": 4.287, "highest_filled_state_shares": {"O": 0.95, "Si": 0.0, "Hf": 0.04, "Gd": 0.01, "C": 0.0}, "lowest_empty_state_shares": {"O": 0.14, "Si": 0.0, "Hf": 0.84, "Gd": 0.0, "C": 0.01}, "threshold_shift_V": -1.005, "largest_force_left_eV_per_angstrom": 0.184, "dopants": {"C": {"effective_coordination_number": 2.67, "oxygen_bond_angstrom": 1.256, "share_of_its_oxygens_on_Si": 0.0, "share_of_its_oxygens_on_Hf": 0.55}, "Gd": {"effective_coordination_number": 6.07, "oxygen_bond_angstrom": 2.33, "share_of_its_oxygens_on_Si": 0.28, "share_of_its_oxygens_on_Hf": 0.61}}, "Si_O_Si_bridges": 46, "oxygens_on_one_Si": 4, "O_O_bonds": 0}, "structure_from_the_learned_potentials": {"cell_angstrom": [10.5, 10.5, 30.0], "elements": "O O Si O Si O Si O O O O Si O Si O O Si O O O O O O Si O O O O Si O O O Si Si Si O O Si O O Si O Si O O Si Si O O Si O Si Si O Si Si O O O O O O O O O O O Si O O Si Si Hf O O Hf O Hf Hf O O O O O O Hf O Hf O O O O O Hf Hf O Hf Hf O O Hf Hf O O Hf Hf Hf O O Hf O Hf O O O O O O Hf Hf O O O Hf O Hf O O O O O O O O O O O O Hf O O O Hf Hf O O O O Gd O C O O C O C O Gd O Gd Gd O O C O O", "tags": "1110001100010010101011111100111101111010010011000101000010111001101101012222221122122222112122221221112112112121112222121212112111211111211211211111111111111111111111", "positions_angstrom": [[6.957, 2.406, 10.394], [4.547, 8.485, 12.522], [1.036, 7.623, 11.411], [10.055, 2.446, 9.12], [4.059, 4.326, 6.17], [10.076, 6.903, 7.962], [3.37, 7.953, 13.568], [7.613, 0.965, 12.471], [9.13, 8.247, 6.084], [6.52, 6.773, 7.925], [8.006, 0.011, 6.016], [4.804, 9.144, 11.037], [5.602, 4.932, 6.104], [1.937, 6.441, 5.862], [1.427, 7.214, 9.886], [5.473, 0.71, 6.753], [6.647, 5.242, 12.091], [7.048, 4.171, 8.157], [7.487, 6.613, 12.252], [9.766, 10.467, 7.868], [9.04, 0.4, 10.36], [5.539, 8.103, 10.041], [3.346, 9.537, 10.437], [2.024, 10.292, 10.94], [4.814, 3.085, 9.316], [10.174, 0.679, 12.849], [3.003, 5.303, 5.324], [2.064, 6.485, 7.488], [8.917, 0.144, 11.963], [7.248, 3.946, 12.946], [2.07, 3.312, 9.427], [5.157, 4.992, 12.809], [3.913, 1.186, 6.597], [8.552, 7.605, 11.497], [6.336, 3.647, 9.539], [5.666, 0.023, 11.041], [2.148, 7.331, 12.587], [9.46, 9.825, 6.378], [6.461, 4.952, 10.506], [7.665, 1.368, 8.21], [1.809, 9.397, 6.12], [8.105, 7.744, 9.93], [6.841, 5.403, 7.102], [6.835, 9.361, 8.129], [8.575, 9.066, 12.203], [0.912, 2.352, 10.008], [6.793, 7.977, 8.984], [0.389, 10.054, 5.595], [3.007, 0.001, 5.887], [5.695, 3.502, 13.367], [3.948, 2.685, 5.878], [3.39, 3.045, 8.557], [1.074, 7.456, 8.323], [0.328, 6.162, 5.558], [9.141, 1.09, 8.885], [9.542, 6.713, 6.436], [6.197, 4.191, 19.002], [3.537, 4.511, 7.651], [2.297, 0.668, 12.292], [1.005, 9.046, 20.667], [10.058, 7.001, 11.693], [3.166, 1.264, 8.042], [1.465, 8.93, 7.683], [0.702, 2.701, 11.572], [10.355, 2.839, 16.019], [2.218, 7.992, 5.358], [1.631, 2.242, 14.098], [6.371, 1.397, 11.533], [8.254, 5.712, 6.322], [1.388, 0.806, 9.877], [6.946, 0.243, 7.259], [1.004, 1.642, 12.79], [9.787, 8.907, 24.238], [2.784, 2.41, 22.669], [8.033, 4.814, 24.665], [8.036, 1.0, 23.15], [9.782, 2.412, 22.666], [4.535, 1.0, 23.153], [2.846, 8.383, 20.386], [8.043, 3.344, 20.472], [2.784, 7.658, 22.653], [1.036, 10.052, 24.67], [0.123, 8.75, 15.553], [8.039, 10.056, 24.671], [9.786, 5.131, 22.85], [6.286, 8.909, 24.242], [6.284, 10.385, 22.861], [1.037, 6.246, 23.133], [4.539, 3.793, 20.808], [5.908, 1.48, 18.768], [4.532, 10.056, 24.676], [6.634, 4.789, 16.101], [9.791, 7.658, 22.65], [2.786, 3.663, 24.251], [6.285, 3.667, 24.246], [8.033, 2.37, 24.622], [4.397, 5.304, 19.412], [9.784, 3.664, 24.248], [9.787, 10.385, 22.854], [2.848, 6.776, 19.28], [2.454, 8.804, 16.641], [9.997, 7.837, 20.597], [4.537, 2.368, 24.626], [3.082, 1.639, 18.682], [6.216, 7.809, 20.501], [1.036, 0.999, 23.148], [9.904, 2.346, 20.288], [1.117, 1.618, 21.067], [1.035, 7.61, 24.609], [4.434, 0.094, 18.32], [1.036, 4.808, 24.666], [1.097, 5.688, 18.9], [3.03, 3.051, 16.239], [2.631, 9.444, 18.612], [6.286, 5.132, 22.845], [8.038, 7.616, 24.604], [6.281, 2.411, 22.666], [2.787, 5.128, 22.852], [2.908, 2.493, 20.547], [8.036, 6.249, 23.131], [9.388, 0.141, 19.677], [4.537, 4.812, 24.667], [7.992, 6.489, 20.91], [2.785, 8.907, 24.241], [10.155, 4.324, 19.724], [8.276, 5.08, 19.409], [1.031, 2.365, 24.623], [4.678, 6.593, 21.027], [4.236, 5.256, 17.305], [5.154, 2.992, 14.761], [6.287, 7.661, 22.652], [3.837, 6.833, 14.686], [8.463, 4.855, 17.37], [0.166, 1.987, 18.58], [9.809, 6.768, 18.918], [7.993, 9.135, 20.481], [4.539, 7.615, 24.604], [4.822, 9.175, 20.033], [6.126, 2.573, 20.429], [2.785, 10.383, 22.857], [0.89, 6.417, 20.965], [4.482, 1.261, 21.029], [4.536, 6.247, 23.132], [1.554, 2.046, 17.236], [2.922, 9.206, 14.524], [0.87, 9.228, 11.318], [1.931, 0.324, 16.348], [0.344, 4.859, 15.131], [5.486, 6.937, 16.561], [4.44, 8.789, 16.988], [0.253, 4.021, 16.05], [8.45, 9.539, 15.436], [5.265, 2.22, 12.406], [9.53, 9.147, 15.5], [7.792, 0.848, 20.977], [7.649, 5.442, 16.552], [7.738, 6.682, 16.278], [2.568, 5.248, 15.737], [1.785, 6.94, 16.968], [3.427, 1.158, 14.743], [5.243, 3.06, 16.975], [2.498, 4.239, 19.466], [0.934, 4.341, 17.225], [8.383, 10.375, 20.344], [6.086, 6.805, 18.796], [4.721, 0.907, 16.526]]}, "structure_after_r2SCAN": {"cell_angstrom": [10.5, 10.5, 30.0], "elements": "O O Si O Si O Si O O O O Si O Si O O Si O O O O O O Si O O O O Si O O O Si Si Si O O Si O O Si O Si O O Si Si O O Si O Si Si O Si Si O O O O O O O O O O O Si O O Si Si Hf O O Hf O Hf Hf O O O O O O Hf O Hf O O O O O Hf Hf O Hf Hf O O Hf Hf O O Hf Hf Hf O O Hf O Hf O O O O O O Hf Hf O O O Hf O Hf O O O O O O O O O O O O Hf O O O Hf Hf O O O O Gd O C O O C O C O Gd O Gd Gd O O C O O", "tags": "1110001100010010101011111100111101111010010011000101000010111001101101012222221122122222112122221221112112112121112222121212112111211111211211211111111111111111111111", "positions_angstrom": [[6.972, 2.449, 10.39], [4.464, 8.626, 12.481], [0.959, 7.672, 11.398], [10.055, 2.446, 9.12], [4.059, 4.326, 6.17], [10.076, 6.903, 7.962], [3.255, 8.105, 13.49], [7.501, 0.982, 12.463], [9.13, 8.247, 6.084], [6.52, 6.773, 7.925], [8.006, 0.011, 6.016], [4.755, 9.212, 10.977], [5.602, 4.932, 6.104], [1.937, 6.441, 5.862], [1.384, 7.245, 9.89], [5.473, 0.71, 6.753], [6.562, 5.316, 12.051], [7.048, 4.171, 8.157], [7.398, 6.68, 12.246], [9.766, 10.467, 7.868], [8.985, 0.408, 10.353], [5.509, 8.144, 10.018], [3.28, 9.612, 10.425], [1.96, 10.354, 10.958], [4.823, 3.091, 9.307], [10.054, 0.76, 12.821], [3.003, 5.303, 5.324], [2.064, 6.485, 7.488], [8.817, 0.182, 11.952], [7.098, 4.021, 12.945], [2.086, 3.336, 9.423], [5.021, 5.074, 12.64], [3.913, 1.186, 6.597], [8.494, 7.645, 11.516], [6.337, 3.675, 9.535], [5.615, 0.089, 10.942], [2.079, 7.376, 12.547], [9.46, 9.825, 6.378], [6.468, 5.004, 10.462], [7.665, 1.368, 8.21], [1.809, 9.397, 6.12], [8.091, 7.767, 9.936], [6.841, 5.403, 7.102], [6.835, 9.361, 8.129], [8.506, 9.107, 12.214], [0.902, 2.404, 9.99], [6.793, 7.977, 8.984], [0.389, 10.054, 5.595], [3.007, 0.001, 5.887], [5.513, 3.595, 13.256], [3.948, 2.685, 5.878], [3.4, 3.047, 8.553], [1.074, 7.456, 8.323], [0.328, 6.162, 5.558], [9.141, 1.09, 8.885], [9.542, 6.713, 6.436], [5.773, 4.564, 18.825], [3.537, 4.511, 7.651], [2.165, 0.783, 12.296], [0.538, 9.403, 20.405], [9.995, 7.039, 11.695], [3.166, 1.264, 8.042], [1.465, 8.93, 7.683], [0.606, 2.796, 11.523], [9.961, 3.135, 15.718], [2.218, 7.992, 5.358], [1.411, 2.435, 14.054], [6.304, 1.449, 11.489], [8.254, 5.712, 6.322], [1.36, 0.856, 9.87], [6.946, 0.243, 7.259], [0.841, 1.759, 12.761], [9.322, 9.312, 23.969], [2.318, 2.814, 22.4], [7.567, 5.218, 24.395], [7.571, 1.404, 22.88], [9.317, 2.817, 22.397], [4.069, 1.404, 22.883], [2.365, 8.674, 20.176], [7.625, 3.702, 20.207], [2.319, 8.062, 22.384], [0.57, 10.456, 24.401], [-0.42, 9.105, 15.615], [7.573, 10.461, 24.401], [9.321, 5.535, 22.581], [5.821, 9.313, 23.973], [5.819, 10.789, 22.591], [0.572, 6.65, 22.863], [4.063, 4.141, 20.546], [5.505, 1.826, 18.614], [4.067, 10.46, 24.406], [6.287, 5.051, 15.855], [9.325, 8.063, 22.381], [2.321, 4.068, 23.982], [5.82, 4.071, 23.977], [7.568, 2.775, 24.352], [3.913, 5.652, 19.192], [9.319, 4.069, 23.979], [9.322, 10.789, 22.585], [2.384, 7.108, 19.02], [2.096, 9.087, 16.518], [9.54, 8.198, 20.334], [4.072, 2.773, 24.357], [2.657, 1.972, 18.446], [5.784, 8.167, 20.275], [0.57, 1.403, 22.879], [9.485, 2.72, 19.974], [0.651, 2.004, 20.816], [0.57, 8.014, 24.339], [4.0, 0.428, 18.223], [0.571, 5.212, 24.397], [0.63, 6.02, 18.604], [2.732, 3.341, 16.098], [2.19, 9.772, 18.433], [5.82, 5.536, 22.575], [7.573, 8.02, 24.334], [5.816, 2.815, 22.396], [2.322, 5.533, 22.583], [2.441, 2.853, 20.275], [7.571, 6.653, 22.861], [8.866, 0.571, 19.341], [4.072, 5.217, 24.397], [7.567, 6.872, 20.682], [2.32, 9.311, 23.971], [9.708, 4.693, 19.446], [7.805, 5.445, 19.175], [0.566, 2.77, 24.354], [4.215, 6.968, 20.77], [3.876, 5.578, 17.126], [4.873, 3.122, 14.609], [5.822, 8.066, 22.382], [3.751, 6.994, 14.566], [8.081, 5.104, 17.179], [-0.151, 2.349, 18.322], [9.376, 7.136, 18.655], [7.53, 9.519, 20.206], [4.074, 8.019, 24.334], [4.366, 9.494, 19.832], [5.7, 2.959, 20.219], [2.32, 10.787, 22.588], [0.452, 6.809, 20.704], [4.01, 1.628, 20.772], [4.071, 6.652, 22.862], [1.178, 2.336, 16.919], [2.703, 9.341, 14.399], [0.809, 9.281, 11.319], [1.614, 0.57, 16.134], [-0.02, 5.167, 14.836], [5.199, 7.26, 16.397], [4.049, 9.073, 16.884], [-0.134, 4.326, 15.759], [7.853, 9.81, 15.618], [5.165, 2.282, 12.3], [8.961, 9.448, 15.619], [7.318, 1.228, 20.735], [7.315, 5.689, 16.306], [7.454, 6.923, 16.0], [2.246, 5.509, 15.494], [1.393, 7.219, 16.689], [3.248, 1.312, 14.606], [4.92, 3.348, 16.84], [2.036, 4.598, 19.211], [0.538, 4.64, 16.942], [7.894, 10.773, 20.058], [5.778, 7.13, 18.606], [4.42, 1.138, 16.428]]}, "run_times": ["melt and quench of 2 cells with the learned potential PET-MAD, 64 runs (166 atoms): 3,452 to 7,091 s each on 4 vCPUs (AMD EPYC).", "r²SCAN relaxation in VASP, 126 runs (166 atoms): 1,033 to 8,499 s each on 16 vCPUs (AMD EPYC, Intel Xeon).", "HSE06 single point in VASP, 4 runs (166 atoms): 1,476 to 3,916 s each on 16 vCPUs (AMD EPYC)."]}